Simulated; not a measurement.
{"formula": "WMn2Ni9", "space_group": "P4/mmm", "property": "Bader charges", "method": {"name": "r²SCAN, with Bader's analysis of the density", "program": "our DFT code", "known_error": "In our tests on over 100 crystals, our DFT code's and VASP's mean charges of an element differed by 0.01 e in the median, and by about 0.3 e at most, in perchlorates, where our DFT code's match a calculation with all the electrons."}, "notes": ["Sites are numbered by element in the order of the structure's list, and are given only where an element's atoms differ by 0.05 e or more.", "A Bader charge is not an oxidation state: in a salt it's usually smaller, and in an alloy it also counts how the atoms share the space.", "Our own script averages the atoms' charges, and gives any maximum of the density on a bond between two like atoms of a non-metal or metalloid to those atoms.", "Electrons between the atoms, as in an electride, count as an atom's unless the density has a maximum there.", "The values leave out spin–orbit coupling.", "The remaining notes are on the crystal's structure and ground state.", "r²SCAN can give a metal moments that are too large, or that the real one lacks, and can choose the wrong order."], "structure": {"cell": {"a": 3.57, "c": 10.709}, "sites": [["W", "1a", 0, 0, 0], ["Mn", "2g", 0, 0, 0.3382], ["Ni", "1c", 0.5, 0.5, 0], ["Ni", "2e", 0, 0.5, 0.5], ["Ni", "2h", 0.5, 0.5, 0.3325], ["Ni", "4i", 0, 0.5, 0.1657]], "relaxed_in": "r²SCAN", "starting_structure": "a calculated one from the Alexandria database"}, "values": {"mean_charges_e": {"W": 0.83, "Mn": 0.69, "Ni": -0.25}, "charges_of_unlike_sites_e": {"Ni1": -0.28, "Ni2": -0.24, "Ni3": -0.22, "Ni4": -0.25}, "mean_basin_volumes_Å3": {"W": 13.3, "Mn": 10.2, "Ni": 11.4}}, "ground_state": {"method": "r²SCAN", "program": "our DFT code", "energy_above_hull_meV_per_atom": 18, "magnetic_order": "antiferromagnetic"}, "run_times": {"this_property": ["Our DFT code, r²SCAN single point with Bader charges (24 atoms, 392 k-points, spin-polarised): 1.8 min on 16 vCPUs (Intel Xeon)."]}}